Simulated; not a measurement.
{"formula": "HfP2S6", "space_group": "R3", "property": "relaxed structure and formation energy", "method": {"name": "r²SCAN+rVV10", "program": "dft", "known_error": "On layered crystals in our tests, it missed measured formation enthalpies by 0.08 eV per atom and volumes by 1.9% on average. Its competing phases and elements may have used one too. Put on one zero, their energies agreed within 0.13 meV per atom in nine of ten, but about one magnetic run in fifty ended in another state."}, "notes": ["A learned potential took the relaxation's first steps, and DFT finished it. No distortion of lower symmetry was looked for, except any that an order of spins or orbitals brings, so the crystal may be unstable against one.", "The values with spin–orbit coupling rest on a further run, with no atom moved. All the others leave it out.", "The hull is built from a list of measured and predicted phases of these elements, in the same method. Most of those were relaxed by a learned potential and then loosely by DFT, which in a few left the potential's cell as it was.", "In our tests the cohesive energies of 22 transition metals missed by 0.4 eV per atom on average, and a compound carries its elements' errors in proportion.", "A label such as P1 counts that element's sites, in the structure's order.", "The formation energy is relative to hcp Hf, black P (measured enthalpies usually start from red P or else from white P, which lies higher) and orthorhombic S₈.", "The gap in r²SCAN+rVV10 is typically 20 to 30% too narrow, by our tests."], "structure": {"cell": {"a": 6.117, "c": 19.374}, "sites": [["Hf", "3a", 0, 0, 0], ["P", "3a", 0, 0, 0.2765], ["P", "3a", 0, 0, 0.3893], ["S", "9b", -0.001, 0.3611, 0.751], ["S", "9b", 0.0008, 0.636, 0.5816]], "relaxed_in": "r²SCAN+rVV10", "before_relaxation": {"source": "a calculated one from the Alexandria database", "space_group": "R3", "cell": {"a": 6.234, "c": 21.81}, "sites": [["Hf", "3a", 0, 0, 0], ["P", "3a", 0, 0, 0.2827], ["P", "3a", 0, 0, 0.3838], ["S", "9b", 0.002, 0.3798, 0.7433], ["S", "9b", 0.0022, 0.6219, 0.5899]]}}, "values": {"formation_energy_eV_per_atom": -0.785, "energy_above_hull_meV_per_atom": 0, "cohesive_energy_eV_per_atom": 4.37, "band_gap_eV": 2.29, "gap_is_direct": false, "least_direct_gap_eV": 2.33, "density_g_per_cm3": 3.43, "volume_Å3_per_atom": 23.25, "magnetic_order": "none", "formation_energy_with_spin_orbit_eV_per_atom": -0.784, "band_gap_with_spin_orbit_eV": 2.23, "least_direct_gap_with_spin_orbit_eV": 2.28, "dimensions_of_bonding": 2, "is_polar": true, "nearest_neighbours_Å": {"P–S": 2.03, "Hf–S": 2.55}, "neighbours": {"Hf": "6 S at 2.55 Å [HfS₆ octahedron, angles 83 to 102°]", "P1": "3 S at 2.03 Å and 1 P at 2.19 Å", "P2": "3 S at 2.03 Å and 1 P at 2.19 Å", "S1": "1 P at 2.03 Å and 1 Hf at 2.55 Å (P–S–Hf 107°)", "S2": "1 P at 2.03 Å and 1 Hf at 2.55 Å (P–S–Hf 107°)"}, "lowest_mixture_of_other_formulas": [{"formula": "HfP2S7", "space_group": "Fddd", "share_of_atoms": 0.741, "formation_energy_eV_per_atom": -0.721, "structure_is_by_analogy": true}, {"formula": "PS", "space_group": "P2_1/c", "share_of_atoms": 0.148, "formation_energy_eV_per_atom": -0.182, "structure_is_by_analogy": true}, {"formula": "HfS2", "space_group": "P-3m1", "share_of_atoms": 0.111, "formation_energy_eV_per_atom": -1.806, "structure_is_from": "the Materials Project"}], "energy_above_that_mixture_meV_per_atom": -23}, "notes_on_the_results": {"notes": ["Through its 6 S, Hf shares corners with 6 P. Through its 3 S, each P shares corners with 3 Hf.", "The strongest bonds, judged by their lengths, form layers, and the shortest contact between those is S–S at 3.72 Å.", "The PS in the mixture lies 24 meV per atom below a measured form, which is in space group C2/c (COD 2106562).", "Another structure of this formula, one from the Materials Project in space group Fdd2, lies 4 meV per atom above the crystal, which counts as a tie, and its volume is about 12% larger.", "The relaxed crystal is itself among the listed phases, one from our own calculations.", "No moments survive from a start with parallel spins.", "The band gap is indirect, from a point near k = (0.7, −0.38, 0.06) to a point near k = (0.29, 0.24, 0.13). At their nearest, the two edges' k-points lie 0.19 Å⁻¹ apart. The least direct gap lies at a point near k = (0.62, −0.33, 0.07). Here k is in the reciprocal axes of the conventional cell."]}, "run_times": {"relaxation_and_ground_state": ["The learned potential PET-MAD, first guess at the structure, which DFT may not use (9 atoms): 19 s on 4 vCPUs (AMD EPYC).", "r²SCAN+rVV10 single point, 2 runs (9 atoms): 10 s (32 k-points) and 14 s (50 k-points, spin-polarised) on 4 vCPUs (AMD EPYC).", "r²SCAN+rVV10 relaxation (9 atoms, 50 k-points, 8 steps): 23 s on 4 vCPUs (AMD EPYC).", "r²SCAN+rVV10 relaxation (9 atoms, 200 k-points, 2 steps): 7 s on 16 vCPUs (AMD EPYC).", "r²SCAN+rVV10 single point with band energies, 3 runs (9 atoms, 4×4×4 k-mesh): from 14 s (bands at 15 k-points) to 21 s (bands at 39 k-points) on 4 vCPUs (AMD EPYC), summing to 53 s.", "r²SCAN+rVV10+SOC single point with band energies (9 atoms, 32 k-points, bands at 12 k-points): 9 s on 16 vCPUs (AMD EPYC).", "Together these used 12 vCPU-minutes."]}}